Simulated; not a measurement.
{"formula": "SrPdNpO6", "space_group": "P-31c", "property": "refractive index and optical absorption", "method": {"name": "r²SCAN by independent particles, moved to HSE06's gap, without excitons, local fields, phonons or spin–orbit coupling", "program": "dft", "known_error": "We have no test on magnets, and in our tests on 54 other crystals with direct gaps over 1.2 eV, it missed the refractive index measured below the gap by 3% on average."}, "notes": ["In a magnet one shift for all transitions is crude, and those within an ion's own shell, which colour many such crystals, are missing. With Np, spin–orbit coupling could lower the edge by anything from almost nothing to about 1.2 eV, and no value from this spectrum is corrected for that. If p, d or f levels of Np form a band edge, spin–orbit coupling mixes them, which can brighten a weak or forbidden transition, though not one that parity forbids, and can shrink the spread between polarisations. r²SCAN misplaces the f levels of Np, so the transitions from or to them are unreliable.", "Spin–orbit coupling, which is left out, splits a partly filled f shell, and may change the gap and this spectrum markedly.", "The onsets share the error of HSE06's gap. We have no test on such magnets, and in our tests on four magnetic dioxides of actinides HSE06 missed the measured gap by 0.3 eV on average.", "The remaining notes are on the crystal's structure and ground state.", "A partly filled 5f shell has several states in r²SCAN, and a calculation can end in one that is up to 0.1 eV per atom above the lowest, with another gap and another ranking of the magnetic orders.", "The ground state's moments on neptunium are the spins alone, without the orbital moments that spin–orbit coupling brings. The real moments on neptunium, and their order, may be quite different, or they may vanish.", "r²SCAN puts the filled 5f levels of neptunium too high and the empty ones too low, so the real gap may be much wider than r²SCAN's, as it was by 1.5 to 2 eV in our tests of three dioxides.", "With spin–orbit coupling a gap in r²SCAN is usually too narrow, so it needn't be nearer the real one than the gap without.", "r²SCAN can choose the wrong magnetic order, or give one to a crystal that really has none."], "caution": "The crystal's structure or ground state is in some doubt; see the notes after the results.", "structure": {"cell": {"a": 5.318, "c": 10.973}, "sites": [["Sr", "2b", 0, 0, 0], ["Pd", "2c", "1/3", "2/3", 0.25], ["Np", "2d", "2/3", "1/3", 0.25], ["O", "12i", 0.0083, 0.366, 0.1476]], "relaxed_in": "r²SCAN", "starting_structure": "a calculated one from the Alexandria database"}, "values": {"refractive_index_at_long_wavelengths": 2.23, "electronic_permittivity": 4.96, "refractive_index_at_589_nm": 2.34, "refractive_index_at_589_nm_by_polarisation": {"across c": 2.43, "along c": 2.13}, "birefringence_at_long_wavelengths": 0.246, "birefringence_at_589_nm": 0.298, "abbe_number": 14, "onset_of_direct_absorption_at_1_per_μm_eV": 3.01, "onset_above_band_gap_eV": 0.04, "onset_of_direct_absorption_at_10_per_μm_eV": 3.96, "direct_absorption_at_589_nm_per_μm": 0, "efficiency_of_an_ideal_solar_cell_0.5_μm_thick_by_direct_absorption_percent": 4.1}, "ground_state": {"method": "r²SCAN", "program": "dft", "energy_above_hull_meV_per_atom": 48, "magnetic_order": "ferromagnetic", "kind_of_order_is_decided_in_this_method": false}, "notes_on_the_results": {"notes": ["Every transition is moved up by 1.42 eV, which makes the least direct gap 2.97 eV, as in HSE06. That is also its band gap.", "The transition across r²SCAN's least direct gap, at M, is forbidden or nearly so: its Kane energy 2|p|²/m is under 0.01 eV. The first transition at that point whose mean Kane energy is 1 eV or more lies 1.56 eV higher.", "Some polarisation reaches 1 per μm at 3.00 eV, and at 3.14 eV all of them do, a spread of 0.14 eV. By axis, it is first reached at 3.00 eV across c and 3.14 eV along c. In between, the strongest absorption falls back to 1.3 per μm, at 3.11 eV.", "Up to 10 eV, the mean ε₂, smoothed by 0.1 eV, has 6 peaks, of which the lowest in energy and the most prominent are 3.0 at 4.1 eV, 7.6 at 5.5 eV, 7.3 at 6.2 eV and 3.3 at 8.3 eV.", "Sunlight (AM1.5G) offers 2.0 mA/cm² above the band gap of 2.97 eV, of which a film 500 nm thick on a mirror, with no reflection at its front, absorbs 1.7. With only the radiative loss of a perfect absorber with that gap, a film's efficiency would be 4.1%.", "The remaining notes are on the crystal's structure and ground state.", "The magnetic order is undecided, since the lowest states are too close to rank with confidence."]}, "run_times": {"this_property": ["HSE06 single point with band energies, 2 runs (18 atoms, 32 k-points, bands at 1 k-point, spin-polarised): 98 s to 2.4 min each on 16 vCPUs (Intel Xeon).", "PBEsol+U single point, 2 runs (18 atoms, 12 k-points, spin-polarised): 15 s each on 4 vCPUs (Intel Xeon).", "PBEsol+U search for the lowest filling of the orbitals (18 atoms, 12 k-points, spin-polarised, light settings): 2.3 min on 4 vCPUs (Intel Xeon).", "r²SCAN single point with independent-particle optics, 2 runs (18 atoms, 196 k-points, spin-polarised): 54 s (1 k-point for the optics, 71 empty bands) and 9.1 min (101 empty bands, k·p interpolation between the k-points) on 16 vCPUs (Intel Xeon).", "Together these used 3.9 vCPU-hours."]}}